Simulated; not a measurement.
{"formula": "NaSrAg2Te4", "space_group": "I4mm", "property": "electric field gradients and quadrupole couplings", "method": {"name": "r²SCAN+rVV10", "program": "dft", "known_error": "In our tests on 74 crystals, 83 quadrupole couplings of various elements lay typically 10% from the measured ones, and within 25% four times in five, though small ones can be far off."}, "notes": ["The gradients are for atoms at rest. Vzz is the tensor's principal value of largest size. A coupling is the size of eQVzz/h, for the isotope's tabulated quadrupole moment Q (Stone, IAEA, INDC(NDS)-0833, 2021). A site's number counts its element's sites in the structure's order.", "Spin–orbit coupling is left out, which can move the gradients at and beside Te. In our tests it moved some heavy elements' by next to nothing, and Bi's in Bi₂Se₃ by over half."], "caution": "Some of these results are doubtful; see the notes after them.", "structure": {"cell": {"a": 4.424, "c": 22.753}, "sites": [["Na", "2a", 0, 0, 0], ["Ag", "4b", 0, 0.5, 0.1227], ["Sr", "2a", 0, 0, 0.7593], ["Te", "2a", 0, 0, 0.2091], ["Te", "2a", 0, 0, 0.544], ["Te", "4b", 0, 0.5, 0.3773]], "relaxed_in": "r²SCAN+rVV10", "starting_structure": "a calculated one, made by putting other elements into a structure from the Materials Project or the Crystallography Open Database and relaxing it with the learned potential PET-OMat"}, "values": {"sites": {"Na": {"Vzz_1e21_V_per_m2": 0.39, "asymmetry": 0.0, "Vzz_axis": "along c", "isotope": "23Na", "quadrupole_coupling_size_MHz": 0.991, "highest_NQR_line_MHz": 0.495}, "Ag": {"Vzz_1e21_V_per_m2": 3.48, "asymmetry": 0.67}, "Sr": {"Vzz_1e21_V_per_m2": 2.15, "asymmetry": 0.0, "isotope": "87Sr", "quadrupole_coupling_size_MHz": 15.9, "highest_NQR_line_MHz": 2.65}, "Te1": {"Vzz_1e21_V_per_m2": 7.95, "asymmetry": 0.0}, "Te2": {"Vzz_1e21_V_per_m2": 11.3, "asymmetry": 0.0}, "Te3": {"Vzz_1e21_V_per_m2": -65.4, "asymmetry": 0.08}}}, "ground_state": {"method": "r²SCAN+rVV10", "program": "dft", "energy_above_hull_meV_per_atom": 9, "magnetic_order": "none"}, "notes_on_the_results": {"notes": ["At Ag, Sr, Te1, Te2 and Te3, a coarser mesh of k-points may change the gradient by up to a quarter, or by 0.04 × 10²¹ V/m² where it is small.", "The remaining notes are on the crystal's structure and ground state.", "Spin–orbit coupling takes the ground state's density of states at the Fermi level from 0.20 to 0.16 per eV per atom."]}, "run_times": {"this_property": ["r²SCAN+rVV10 single point with electric field gradients, 2 runs (8 atoms): 15 s (800 k-points) and 19 s (2,048 k-points) on 16 vCPUs (AMD EPYC)."]}}